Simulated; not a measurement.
{"material": "amorphous Y₆₂Zr₂₃La₁₅ oxide", "family": "amorphous high-κ oxides", "design": {"base": "Y", "second": "La", "second_percent": 15, "third": "Zr", "third_percent": 23, "fourth": null, "fourth_percent": 0, "nitrogen": 0}, "nominal_atomic_percent": {"La": 5.74, "O": 61.76, "Y": 23.71, "Zr": 8.8}, "method": "One cell of this glass, which learned potentials quenched from the melt and DFT then relaxed. One cell's values scatter about the glass's. Springs kept the hot anions from pairing. So fast a quench leaves more disorder than a real glass has, and the composition may really crystallise or unmix. VASP then calculated the cells in r²SCAN+rVV10 at one k-point, without spin. A cell counts as relaxed if no force is over 0.15 eV/Å. A learned potential proposes how the ions follow a strain or a field, and directions in which it slides are pinned. That can leave one cell's modulus a fifth too high. The moduli are Voigt's averages, an upper bound. Neighbours are counted within 1.32 times the cation's usual distance to its three nearest anions, and their means are over the cations. The mean bond length averages each kind of bond's median. The formation energy is from the elements' crystals and molecules, whose runs had their own cutoff and k-meshes, with no correction. The electrons' responses are plain r²SCAN's. The spectrum is of independent electrons on a finer mesh, with the empty bands raised by HSE06's shift. Tauc's line is fitted where α is 30,000 to 200,000 per cm, and no gap is given where it ends well below the cells' lowest transitions. The index is at 633 nm, from ε∞ in a finite field, with that spectrum's dispersion.", "check_against_measurements": {"summary": "Against measurements on dense films and bulk glasses of oxides and oxynitrides, this method's mean error, and its root-mean-square error in a change, were: density 1% low and 5% (45 cases); Young's modulus 18% low and 21% (29 cases); index 1% high and 3% (34 cases); dielectric constant κ 3% low and 37% (76 cases); Tauc gap 13% low and 23% (31 cases, and 1 with no value). Over amorphous materials of all sorts, they were 1% high and 2% for 50 bond lengths, and 1% high and 13% for 53 coordination numbers. No formation energy or thermal conductivity was compared.", "properties": {"density": {"bar": "met", "least_change_taken_as_resolved": "12%"}, "Young's modulus": {"bar": "missed, with an error in a change of 21% (23% among films), against a bar of 11% and 64% for predicting no change", "least_change_taken_as_resolved": "26%"}, "refractive index": {"bar": "missed, with an error in a change of 4.1% among films, against a bar of 3.5% and 19% for predicting no change", "least_change_taken_as_resolved": "7%"}, "dielectric constant κ": {"bar": "missed, with an error in a change of 37% (45% among films), against a bar of 15% and 90% for predicting no change", "least_change_taken_as_resolved": "57%"}, "Tauc gap": {"bar": "missed, with an error in a change of 23%, against a bar of 9% and 39% for predicting no change", "least_change_taken_as_resolved": "26%"}, "mean bond length": {"bar": "missed, with an error in a change of 2.7% among films, against a bar of 2% and 22% for predicting no change", "least_change_taken_as_resolved": "4%"}, "mean coordination number": {"bar": "missed, with an error in a change of 13% (15% among films), against a bar of 10% and 69% for predicting no change", "least_change_taken_as_resolved": "17%"}}}, "atoms_in_the_cell": {"La": 6, "O": 63, "Y": 24, "Zr": 9}, "density_g_per_cm3": 5.314, "youngs_modulus_gpa": 105.433, "mean_coordination": 6.179, "mean_bond_length_angstrom": 2.286, "formation_energy_ev_per_atom": -3.769, "static_dielectric_constant": 19.336, "refractive_index": 2.025, "tauc_gap_ev": 5.339, "bulk_modulus_gpa": 87.843, "shear_modulus_gpa": 40.552, "electronic_dielectric_constant": 3.98, "hse06_gap_between_levels_at_gamma_ev": 5.123, "failures": [], "structure_from_the_learned_potential": {"cubic_cell_side_angstrom": 11.445, "positions_angstrom": {"La": [[4.581, 7.812, 11.382], [4.282, 10.953, 5.638], [8.095, 1.356, 0.78], [2.397, 10.335, 9.533], [8.04, 10.842, 5.98], [7.364, 2.767, 4.491]], "O": [[3.626, 9.877, 0.103], [0.318, 11.018, 9.096], [4.142, 1.642, 6.329], [10.911, 6.815, 2.644], [7.588, 8.564, 6.172], [1.829, 2.248, 8.452], [3.518, 10.45, 3.394], [4.089, 3.777, 0.246], [0.876, 7.918, 7.792], [10.511, 7.109, 5.574], [7.577, 1.516, 6.795], [10.49, 1.868, 7.767], [6.515, 1.808, 10.031], [8.669, 1.131, 3.23], [6.491, 8.826, 9.905], [1.327, 3.303, 10.853], [2.854, 6.082, 6.955], [4.152, 0.95, 1.378], [8.713, 4.373, 2.585], [8.253, 4.815, 5.605], [6.087, 10.681, 7.62], [9.272, 8.475, 0.218], [9.606, 10.109, 7.685], [5.601, 1.393, 3.474], [0.059, 5.306, 8.259], [1.752, 0.703, 11.236], [4.177, 0.532, 9.271], [5.645, 4.153, 3.486], [3.787, 8.097, 8.639], [5.551, 6.058, 9.827], [10.008, 7.692, 9.344], [2.883, 3.687, 2.675], [4.515, 8.701, 5.972], [8.401, 0.012, 10.049], [10.278, 0.362, 0.776], [2.276, 10.279, 6.934], [11.384, 6.186, 0.041], [1.168, 1.406, 5.465], [6.804, 10.846, 1.031], [4.616, 6.693, 4.002], [7.772, 7.079, 3.308], [0.639, 8.733, 10.795], [5.4, 8.857, 2.429], [0.841, 1.081, 2.443], [7.444, 3.746, 8.629], [8.018, 5.102, 11.326], [7.794, 6.792, 8.136], [9.859, 9.339, 2.601], [0.175, 3.572, 1.727], [11.233, 4.464, 4.727], [6.496, 3.165, 1.176], [1.827, 7.726, 4.959], [3.015, 6.821, 1.414], [2.328, 4.02, 5.505], [6.692, 7.209, 0.754], [10.629, 10.494, 5.088], [1.11, 9.175, 2.312], [2.426, 6.033, 10.039], [10.032, 2.794, 10.794], [6.363, 10.379, 4.316], [5.866, 3.687, 6.248], [4.336, 3.703, 8.819], [5.426, 6.192, 6.957]], "Y": [[7.929, 7.089, 10.333], [6.128, 10.992, 9.974], [4.369, 4.994, 5.204], [6.194, 8.087, 4.49], [9.961, 4.662, 0.775], [10.42, 11.41, 3.031], [9.558, 5.721, 4.089], [7.775, 8.819, 1.786], [3.219, 2.208, 10.308], [0.775, 5.745, 6.174], [9.47, 7.953, 7.264], [3.207, 8.075, 3.136], [6.876, 5.411, 2.043], [2.145, 4.918, 0.793], [0.027, 11.406, 6.998], [0.047, 3.313, 9.056], [2.335, 10.986, 1.573], [6.179, 3.974, 10.541], [5.976, 8.34, 7.809], [5.645, 2.072, 7.828], [10.083, 10.014, 9.942], [8.614, 1.796, 8.775], [11.347, 8.582, 4.21], [1.057, 3.045, 3.72]], "Zr": [[2.388, 2.385, 6.598], [7.133, 5.077, 7.185], [4.674, 2.81, 2.142], [3.911, 5.735, 8.68], [11.114, 8.12, 1.135], [2.685, 8.235, 6.832], [0.247, 1.833, 0.549], [5.369, 10.987, 2.513], [0.497, 6.967, 9.566]]}}, "structure_relaxed_by_dft": {"cubic_cell_side_angstrom": 11.444, "positions_angstrom": {"La": [[4.572, 7.804, 11.367], [4.3, 10.962, 5.65], [8.104, 1.352, 0.774], [2.402, 10.351, 9.531], [8.05, 10.839, 5.955], [7.351, 2.775, 4.468]], "O": [[3.652, 9.89, 0.104], [0.31, 11.016, 9.101], [4.119, 1.652, 6.338], [10.895, 6.79, 2.621], [7.598, 8.565, 6.165], [1.842, 2.267, 8.467], [3.518, 10.454, 3.386], [4.107, 3.799, 0.255], [0.853, 7.908, 7.763], [10.505, 7.103, 5.57], [7.576, 1.513, 6.777], [10.51, 1.864, 7.788], [6.514, 1.805, 10.025], [8.672, 1.11, 3.249], [6.505, 8.836, 9.896], [1.334, 3.313, 10.872], [2.861, 6.079, 6.96], [4.149, 0.955, 1.363], [8.694, 4.354, 2.6], [8.24, 4.825, 5.6], [6.058, 10.688, 7.599], [9.269, 8.46, 0.217], [9.591, 10.132, 7.699], [5.569, 1.391, 3.495], [0.082, 5.3, 8.276], [1.743, 0.707, 11.23], [4.171, 0.544, 9.282], [5.635, 4.155, 3.478], [3.792, 8.118, 8.63], [5.584, 6.065, 9.811], [10.012, 7.692, 9.344], [2.874, 3.68, 2.665], [4.503, 8.693, 5.944], [8.384, 0.016, 10.059], [10.284, 0.335, 0.784], [2.275, 10.274, 6.931], [11.404, 6.178, 0.026], [1.138, 1.395, 5.464], [6.804, 10.844, 1.028], [4.635, 6.673, 3.981], [7.78, 7.077, 3.294], [0.649, 8.735, 10.796], [5.397, 8.854, 2.428], [0.845, 1.075, 2.447], [7.465, 3.737, 8.626], [8.028, 5.106, 11.338], [7.807, 6.791, 8.125], [9.863, 9.325, 2.596], [0.167, 3.572, 1.737], [11.226, 4.46, 4.733], [6.504, 3.146, 1.177], [1.827, 7.704, 4.954], [3.009, 6.84, 1.418], [2.322, 4.022, 5.49], [6.681, 7.208, 0.751], [10.608, 10.461, 5.095], [1.106, 9.177, 2.317], [2.457, 6.058, 10.048], [10.032, 2.777, 10.832], [6.371, 10.368, 4.3], [5.861, 3.69, 6.255], [4.356, 3.719, 8.836], [5.431, 6.21, 6.946]], "Y": [[7.922, 7.082, 10.322], [6.103, 10.991, 9.995], [4.364, 4.993, 5.216], [6.201, 8.075, 4.489], [9.966, 4.678, 0.805], [10.429, 11.397, 3.036], [9.553, 5.713, 4.096], [7.771, 8.821, 1.78], [3.22, 2.22, 10.326], [0.778, 5.746, 6.18], [9.488, 7.968, 7.264], [3.227, 8.086, 3.147], [6.864, 5.418, 2.048], [2.149, 4.936, 0.797], [0.031, 11.393, 7.001], [0.049, 3.312, 9.082], [2.332, 10.984, 1.568], [6.195, 3.971, 10.542], [5.984, 8.354, 7.798], [5.637, 2.075, 7.825], [10.071, 10.027, 9.957], [8.611, 1.783, 8.756], [11.34, 8.564, 4.198], [1.05, 3.039, 3.721]], "Zr": [[2.359, 2.387, 6.596], [7.132, 5.08, 7.188], [4.666, 2.814, 2.136], [3.924, 5.742, 8.681], [11.118, 8.119, 1.126], [2.678, 8.237, 6.822], [0.242, 1.836, 0.561], [5.364, 10.993, 2.512], [0.503, 6.972, 9.565]]}}, "run_times": ["melt and quench on the learned potential PET-MAD-S 1.6 (with VASP's single points, to correct its pressure), 6 runs (102 atoms): 6,349 to 12,655 s each on 4 vCPUs (AMD EPYC).", "r²SCAN+rVV10 relaxation in VASP, 6 runs (102 atoms): 494 to 1,009 s each on 16 vCPUs (AMD EPYC, Intel Xeon).", "r²SCAN response to a field in VASP, 4 runs (102 atoms): 2,743 to 8,604 s each on 16 vCPUs (AMD EPYC).", "r²SCAN+rVV10 force constants in VASP, 4 runs (102 atoms): 638 to 1,366 s each on 16 vCPUs (AMD EPYC).", "r²SCAN+rVV10 elastic constants in VASP, 6 runs (102 atoms): 1,047 to 1,679 s each on 16 vCPUs (AMD EPYC, Intel Xeon).", "HSE06 levels in VASP, 4 runs (102 atoms): 499 to 644 s each on 16 vCPUs (AMD EPYC, Intel Xeon).", "r²SCAN optical spectrum in VASP, 4 runs (102 atoms): 863 to 1,651 s each on 16 vCPUs (AMD EPYC)."]}